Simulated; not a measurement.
{"material": "TiAl on AlSb(110)", "family": "semiconductors under one contact", "design": {"semiconductor": "AlSb", "face": "(110)", "contact": "TiAl"}, "name": "TiAl on AlSb(110)", "semiconductor": "AlSb", "semiconductor_face": "(110)", "contact": "TiAl", "contact_structure": "L1₀", "contact_space_group": "P4/mmm", "spin": "none, so any magnetic order is left out", "terminating_element": null, "segregated_element": null, "method": "Periodic cells of alternating semiconductor and contact, each with two interfaces and its own orientation of the contact, which takes the strain. The learned potential PET-MAD chose each cell's endings and arrangement. Our DFT code then relaxed all but the semiconductor's middle in r²SCAN (PAW, 480 eV). A barrier joins r²SCAN's Fermi level to the bulk's HSE06 band edges through the electrostatic potential in that middle, with spin–orbit coupling in the valence edge. It and the interface energy are means of the cell's two interfaces. The interface energy is against the bulk semiconductor and the strained contact, whose strain energy is the learned potential's, at the chemical potentials given, which are in the middle of any range that is left free, and against the pure element for any added atoms. That with no reservoir has each cell at the potentials that favour it least, of those that the two crystals allow. A relaxation has settled once its forces are under 0.12 eV/Å and the next step promises under 0.03 eV, or once they are under 0.35 eV/Å and two steps have gained under 0.03 eV.", "check_against_measurements": {"summary": "The calculated electron barriers were compared with 84 published values, for cleanly laid metals and a few silicides on 16 semiconductors, and their difference between two semiconductors under one contact was 0.42 eV off (root mean square), or 0.38 eV without two partly finished cases. Diamond, SiC, GaN and ZnO were then set aside, as their barriers had been 0.6 to 1.2 eV off in separate checks of changing the contact, and on the other eleven it was 0.30 eV off, against 0.58 eV for predicting none, with barriers that were 0.16 eV too low on average, and nearly 0.4 eV on ZnS, ZnTe and CdTe. The difference between two contacts on one III–V crystal was worse than predicting none, and so was that between two nitrides or other such compounds on Si or Ge. On Ge, counting a later comparison, six of the seven contacts that were calculated under 0.35 eV measure 0.49 to 0.60. The ordered alloys, InAs, GaSb, AlSb, AlP, BP, BAs, BeTe, CdSe, the polar faces of CdS, compound contacts on any of these but Si and Ge, hole barriers, interface energies and the effect of changing the face are unchecked.", "properties": {"electron barrier": {"bar": "missed, with an error in a change of 0.42 eV, against a bar of 0.40 and 1.50 for predicting no change, once two partly finished cases are counted", "least_change_taken_as_resolved": "0.45 eV"}}, "failed": {"a barrier's change between two contacts on one III–V crystal": "an error in a change of 0.22 eV, against a bar of 0.40 and 0.17 for predicting no change", "a barrier's change between two nitrides or other such compounds on Si or Ge": "an error in a change of 0.36 eV, against a bar of 0.40 and 0.26 for predicting no change"}}, "notes": ["every interface is clean and at 0 K; the search lets the outer 3 to 4 Å of each crystal mix, which for a reactive metal can take up most or all of the contact, as that may be only 11 Å thick", "the search is short and can miss the lowest arrangement, and the barriers have no image lowering or band bending", "the k-mesh is shifted to leave out the zone's centre, so states at a band's very edge aren't sampled; a negative barrier means that the Fermi level lies in the band, and its size is rough", "VASP supplied the band edges' small steps from the k-mesh to the true extrema, and the spin–orbit shift"], "electron_barrier_eV": 0.92, "hole_barrier_eV": 0.65, "hse06_band_gap_eV": 1.57, "interface_energy_J_per_m2": 1.06, "interface_energy_with_no_reservoir_J_per_m2": 1.14, "values_are": "means over the cells", "cells_without_a_result": 0, "barrier_standard_error_eV": 0.08, "barrier_standard_error_is": "from these cells' scatter", "chemical_potentials_against_the_elements_eV": {"Al": -0.27, "Sb": -0.27, "Ti": -0.64}, "cells": [{"contact_face": "(201)", "contact_strains_percent": [3.6, -3.4], "area_angstrom2": 54.0, "formula": "Al45Sb24Ti22", "electron_barrier_eV": 0.68, "hole_barrier_eV": 0.89, "interface_energy_J_per_m2": 0.96, "k_mesh": [4, 4, 1], "largest_force_eV_per_angstrom": 0.053, "relaxation_settled": true, "thickest_mixed_layer_angstrom": 0.2, "contact_atoms": 43, "contact_atoms_over_3.6_angstrom_from_the_semiconductors": 25, "structure_from_the_learned_potential": {"lattice_angstrom": [[4.37, 6.18, 0.0], [-4.37, 6.18, 0.0], [0.688, 1.033, 37.873]], "species": ["Al", "Al", "Al", "Ti", "Ti", "Ti", "Al", "Al", "Al", "Al", "Ti", "Ti", "Al", "Sb", "Sb", "Sb", "Sb", "Al", "Al", "Al", "Al", "Sb", "Sb", "Al", "Al", "Sb", "Sb", "Al", "Al", "Sb", "Sb", "Al", "Al", "Sb", "Sb", "Al", "Al", "Sb", "Sb", "Al", "Al", "Sb", "Sb", "Al", "Al", "Sb", "Sb", "Sb", "Sb", "Al", "Al", "Al", "Al", "Sb", "Sb", "Sb", "Sb", "Al", "Ti", "Ti", "Al", "Al", "Al", "Al", "Ti", "Ti", "Ti", "Al", "Al", "Al", "Ti", "Ti", "Ti", "Al", "Al", "Al", "Ti", "Ti", "Ti", "Al", "Al", "Al", "Ti", "Ti", "Ti", "Al", "Al", "Al", "Ti", "Ti", "Ti"], "cartesian_positions_angstrom": [[0.287, 10.731, -15.434], [0.297, 6.624, -15.354], [0.3, 2.47, -15.353], [-1.436, 4.544, -14.471], [-1.431, 8.703, -14.437], [2.889, 6.598, -14.398], [1.187, 4.516, -13.715], [-3.266, 6.551, -13.691], [1.13, 8.736, -13.572], [-0.598, 10.765, -12.747], [-0.403, 6.378, -12.607], [-0.502, 2.7, -12.581], [-2.387, 4.66, -11.952], [-2.287, 8.137, -11.745], [2.109, 6.966, -11.621], [-0.12, 4.798, -10.026], [0.12, 10.77, -9.879], [2.282, 9.082, -9.811], [2.127, 3.375, -9.568], [-4.322, 6.162, -7.669], [-0.045, 6.164, -7.671], [-2.194, 7.754, -7.618], [2.201, 7.636, -7.608], [-2.185, 9.27, -5.463], [-2.185, 3.09, -5.463], [0.0, 10.816, -5.463], [0.0, 4.635, -5.463], [0.0, 0.0, -3.278], [0.0, 6.18, -3.278], [-2.185, 7.725, -3.278], [2.185, 7.725, -3.278], [-2.185, 9.27, -1.092], [-2.185, 3.09, -1.092], [0.0, 10.816, -1.092], [0.0, 4.635, -1.092], [0.0, 0.0, 1.092], [0.0, 6.18, 1.092], [-2.185, 7.725, 1.092], [2.185, 7.725, 1.092], [2.185, 3.09, 3.278], [-2.185, 3.09, 3.278], [0.0, 10.816, 3.278], [0.0, 4.635, 3.278], [0.0, 0.0, 5.463], [0.0, 6.18, 5.463], [-2.185, 7.725, 5.463], [2.185, 7.725, 5.463], [-0.013, 10.726, 7.607], [0.012, 4.662, 7.617], [-2.14, 3.078, 7.666], [2.138, 3.07, 7.671], [0.064, 6.465, 9.565], [-0.094, 12.176, 9.804], [-2.3, 7.676, 9.881], [2.309, 7.889, 10.021], [0.07, 10.073, 11.622], [0.089, 5.06, 11.756], [0.194, 1.576, 11.955], [2.675, 5.792, 12.595], [-1.793, 3.288, 12.613], [-1.595, 7.67, 12.757], [-3.326, 5.649, 13.573], [1.069, 3.461, 13.691], [0.988, 7.608, 13.718], [-0.712, 9.692, 14.399], [-0.762, 5.614, 14.446], [-0.758, 1.458, 14.479], [1.874, 5.561, 15.358], [-2.494, 3.539, 15.353], [-2.484, 7.646, 15.433], [0.123, 3.519, 16.275], [0.126, 7.641, 16.318], [0.136, 11.763, 16.248], [2.746, 7.639, 17.156], [-1.62, 5.581, 17.144], [-1.621, 9.708, 17.13], [0.998, 5.573, 18.058], [1.0, 9.708, 18.046], [0.993, 1.464, 18.069], [-0.755, 3.521, 18.945], [-0.754, 7.644, 18.944], [3.619, 5.582, 18.922], [1.865, 7.649, 19.823], [-2.5, 5.578, 19.81], [1.867, 3.516, 19.823], [0.116, 5.578, 20.72], [0.115, 9.701, 20.729], [0.111, 1.468, 20.744], [-1.642, 3.522, 21.63], [-1.632, 7.639, 21.604], [2.737, 5.581, 21.558]]}, "structure_relaxed_in_r2scan": {"lattice_angstrom": [[4.37, 6.18, 0.0], [-4.37, 6.18, 0.0], [0.781, 1.04, 37.887]], "species": ["Al", "Al", "Al", "Ti", "Ti", "Ti", "Al", "Al", "Al", "Al", "Ti", "Ti", "Al", "Sb", "Sb", "Sb", "Sb", "Al", "Al", "Al", "Al", "Sb", "Sb", "Al", "Al", "Sb", "Sb", "Al", "Al", "Sb", "Sb", "Al", "Al", "Sb", "Sb", "Al", "Al", "Sb", "Sb", "Al", "Al", "Sb", "Sb", "Al", "Al", "Sb", "Sb", "Sb", "Sb", "Al", "Al", "Al", "Al", "Sb", "Sb", "Sb", "Sb", "Al", "Ti", "Ti", "Al", "Al", "Al", "Al", "Ti", "Ti", "Ti", "Al", "Al", "Al", "Ti", "Ti", "Ti", "Al", "Al", "Al", "Ti", "Ti", "Ti", "Al", "Al", "Al", "Ti", "Ti", "Ti", "Al", "Al", "Al", "Ti", "Ti", "Ti"], "cartesian_positions_angstrom": [[0.246, 10.732, -15.445], [0.262, 6.609, -15.33], [0.256, 2.466, -15.325], [-1.47, 4.55, -14.474], [-1.45, 8.688, -14.411], [2.855, 6.611, -14.386], [1.172, 4.509, -13.68], [-3.279, 6.554, -13.697], [1.128, 8.721, -13.538], [-0.588, 10.738, -12.778], [-0.412, 6.388, -12.567], [-0.529, 2.707, -12.545], [-2.41, 4.696, -11.922], [-2.351, 8.057, -11.686], [2.141, 6.917, -11.602], [-0.066, 4.772, -9.987], [0.174, 10.762, -9.849], [2.338, 9.076, -9.862], [2.179, 3.384, -9.57], [-4.316, 6.181, -7.666], [-0.036, 6.165, -7.676], [-2.178, 7.763, -7.612], [2.202, 7.655, -7.62], [-2.185, 9.27, -5.463], [-2.185, 3.09, -5.463], [0.0, 10.816, -5.463], [0.0, 4.635, -5.463], [0.0, 0.0, -3.278], [0.0, 6.18, -3.278], [-2.185, 7.725, -3.278], [2.185, 7.725, -3.278], [-2.185, 9.27, -1.092], [-2.185, 3.09, -1.092], [0.0, 10.816, -1.092], [0.0, 4.635, -1.092], [0.0, 0.0, 1.092], [0.0, 6.18, 1.092], [-2.185, 7.725, 1.092], [2.185, 7.725, 1.092], [2.185, 3.09, 3.278], [-2.185, 3.09, 3.278], [0.0, 10.816, 3.278], [0.0, 4.635, 3.278], [0.0, 0.0, 5.463], [0.0, 6.18, 5.463], [-2.185, 7.725, 5.463], [2.185, 7.725, 5.463], [-0.02, 10.747, 7.621], [-0.014, 4.677, 7.614], [-2.153, 3.076, 7.676], [2.124, 3.095, 7.666], [-0.009, 6.485, 9.567], [-0.165, 12.17, 9.861], [-2.375, 7.682, 9.853], [2.239, 7.865, 9.986], [0.026, 10.017, 11.609], [0.132, 4.989, 11.69], [0.198, 1.607, 11.925], [2.687, 5.798, 12.544], [-1.792, 3.303, 12.576], [-1.625, 7.658, 12.78], [-3.341, 5.637, 13.546], [1.052, 3.471, 13.694], [0.98, 7.605, 13.674], [-0.715, 9.708, 14.391], [-0.766, 5.605, 14.412], [-0.755, 1.463, 14.478], [1.886, 5.565, 15.326], [-2.488, 3.528, 15.329], [-2.474, 7.644, 15.443], [0.142, 3.517, 16.269], [0.166, 7.638, 16.284], [0.168, 11.765, 16.236], [2.767, 7.632, 17.151], [-1.605, 5.588, 17.138], [-1.603, 9.708, 17.124], [1.021, 5.571, 18.052], [1.022, 9.704, 18.045], [1.013, 1.472, 18.078], [-0.733, 3.519, 18.954], [-0.731, 7.643, 18.943], [3.643, 5.581, 18.929], [1.885, 7.648, 19.838], [-2.476, 5.578, 19.807], [1.892, 3.522, 19.83], [0.143, 5.582, 20.736], [0.151, 9.705, 20.742], [0.145, 1.46, 20.764], [-1.622, 3.529, 21.651], [-1.593, 7.642, 21.619], [2.751, 5.576, 21.596]]}}, {"contact_face": "(001)", "contact_strains_percent": [4.3, -1.7], "area_angstrom2": 81.0, "formula": "Al79Sb39Ti30", "electron_barrier_eV": 0.98, "hole_barrier_eV": 0.59, "interface_energy_J_per_m2": 1.08, "k_mesh": [4, 2, 1], "largest_force_eV_per_angstrom": 0.063, "relaxation_settled": true, "thickest_mixed_layer_angstrom": 0.0, "contact_atoms": 70, "contact_atoms_over_3.6_angstrom_from_the_semiconductors": 54, "structure_from_the_learned_potential": {"lattice_angstrom": [[0.0, 6.18, 0.0], [-13.11, 0.0, 0.0], [5.666, -2.521, 43.148]], "species": ["Ti", "Ti", "Ti", "Ti", "Ti", "Ti", "Ti", "Ti", "Ti", "Ti", "Al", "Al", "Al", "Al", "Al", "Al", "Al", "Al", "Al", "Al", "Al", "Al", "Sb", "Sb", "Al", "Sb", "Sb", "Al", "Sb", "Sb", "Al", "Al", "Sb", "Al", "Al", "Sb", "Sb", "Al", "Al", "Al", "Al", "Sb", "Sb", "Sb", "Al", "Al", "Al", "Sb", "Sb", "Sb", "Al", "Al", "Al", "Sb", "Sb", "Sb", "Al", "Al", "Al", "Sb", "Sb", "Sb", "Al", "Al", "Al", "Sb", "Sb", "Sb", "Al", "Al", "Al", "Sb", "Sb", "Sb", "Sb", "Al", "Al", "Sb", "Sb", "Al", "Al", "Sb", "Al", "Sb", "Al", "Sb", "Al", "Sb", "Al", "Sb", "Al", "Sb", "Sb", "Al", "Sb", "Sb", "Al", "Al", "Al", "Al", "Al", "Al", "Al", "Al", "Al", "Al", "Al", "Al", "Ti", "Ti", "Ti", "Ti", "Ti", "Ti", "Ti", "Ti", "Ti", "Ti", "Al", "Al", "Al", "Al", "Al", "Al", "Al", "Al", "Al", "Al", "Ti", "Ti", "Ti", "Ti", "Ti", "Ti", "Ti", "Ti", "Ti", "Ti", "Al", "Al", "Al", "Al", "Al", "Al", "Al", "Al", "Al", "Al"], "cartesian_positions_angstrom": [[-12.73, 5.061, -16.563], [-11.429, 2.589, -16.527], [-10.12, 0.111, -16.499], [-0.934, 1.36, -16.469], [-7.49, 1.321, -16.42], [-3.54, 0.145, -16.42], [-2.248, 3.865, -16.424], [-8.801, 3.772, -16.422], [-6.194, 5.032, -16.378], [-4.857, 2.616, -16.358], [-10.788, 4.441, -14.615], [-0.246, 3.241, -14.597], [-12.087, 0.731, -14.596], [-5.523, 0.708, -14.512], [-9.54, 1.945, -14.492], [-2.86, 2.028, -14.471], [-8.2, 5.608, -14.47], [-1.506, 5.674, -14.481], [-6.848, 3.152, -14.376], [-4.206, 4.505, -14.348], [-0.118, 6.076, -12.136], [-4.292, 6.05, -12.095], [-10.876, 1.471, -12.038], [-6.564, 1.641, -11.997], [-8.684, 6.104, -11.987], [-2.213, 1.572, -11.904], [-13.104, 4.633, -9.875], [-10.938, 3.085, -9.873], [-8.707, 4.557, -9.818], [-4.399, 4.698, -9.789], [-2.231, 3.163, -9.786], [-6.488, 3.083, -9.761], [-10.924, 1.544, -7.675], [-13.1, 6.176, -7.662], [-8.758, 6.153, -7.656], [-2.165, 1.556, -7.65], [-6.565, 1.511, -7.621], [-4.356, 0.033, -7.604], [-10.925, 3.09, -5.463], [-6.555, 3.09, -5.463], [-2.185, 3.09, -5.463], [-13.11, 4.635, -5.463], [-8.74, 4.635, -5.463], [-4.37, 4.635, -5.463], [-8.74, 0.0, -3.278], [-4.37, 0.0, -3.278], [-13.11, 0.0, -3.278], [-10.925, 1.545, -3.278], [-6.555, 1.545, -3.278], [-2.185, 1.545, -3.278], [-6.555, 3.09, -1.092], [-2.185, 3.09, -1.092], [-10.925, 3.09, -1.092], [-8.74, 4.635, -1.092], [-4.37, 4.635, -1.092], [0.0, 4.635, -1.092], [-4.37, 0.0, 1.092], [-13.11, 0.0, 1.092], [-8.74, 0.0, 1.092], [-6.555, 1.545, 1.092], [-2.185, 1.545, 1.092], [-10.925, 1.545, 1.092], [-2.185, 3.09, 3.278], [-10.925, 3.09, 3.278], [-6.555, 3.09, 3.278], [-4.37, 4.635, 3.278], [0.0, 4.635, 3.278], [-8.74, 4.635, 3.278], [-13.11, 0.0, 5.463], [-8.74, 0.0, 5.463], [-4.37, 0.0, 5.463], [-2.185, 1.545, 5.463], [-10.925, 1.545, 5.463], [-6.555, 1.545, 5.463], [-13.107, 4.618, 7.636], [-2.199, 3.095, 7.634], [-10.914, 3.094, 7.632], [-4.385, 4.628, 7.646], [-8.734, 4.642, 7.67], [-6.564, 3.075, 7.658], [-13.106, 0.026, 9.774], [-2.201, 1.513, 9.794], [-4.388, 6.146, 9.84], [-10.919, 1.558, 9.822], [-8.743, 6.183, 9.863], [-6.558, 1.533, 9.867], [-2.127, 3.067, 11.946], [-0.044, 4.689, 11.964], [-10.985, 3.159, 11.959], [-4.343, 4.547, 12.002], [-6.574, 3.084, 12.051], [-8.744, 4.624, 12.062], [-10.971, 1.568, 14.077], [-4.342, 6.097, 14.17], [-2.21, 1.615, 14.181], [-6.529, 1.476, 14.223], [-13.037, 6.034, 14.275], [-8.877, 6.077, 14.315], [-12.96, 4.462, 16.517], [-2.493, 3.109, 16.558], [-3.848, 5.561, 16.643], [-10.259, 5.624, 16.646], [-11.619, 1.979, 16.649], [-5.178, 1.899, 16.674], [-1.173, 0.66, 16.686], [-7.732, 0.678, 16.77], [-9.005, 3.189, 16.778], [-6.433, 4.392, 16.794], [-0.497, 2.57, 18.537], [-1.835, 4.984, 18.556], [-4.445, 3.727, 18.605], [-11.003, 3.818, 18.597], [-12.295, 0.095, 18.595], [-3.131, 1.272, 18.606], [-9.691, 1.312, 18.648], [-5.765, 0.062, 18.678], [-7.075, 2.539, 18.706], [-8.377, 5.01, 18.738], [-11.679, 1.944, 20.632], [-10.378, 5.64, 20.659], [-9.066, 3.157, 20.684], [-1.157, 0.685, 20.613], [-12.978, 4.401, 20.62], [-5.074, 1.915, 20.661], [-3.764, 5.608, 20.638], [-2.453, 3.149, 20.62], [-7.729, 0.692, 20.689], [-6.39, 4.389, 20.689], [-12.33, 0.077, 22.661], [-11.035, 3.788, 22.677], [-9.726, 1.313, 22.668], [-1.801, 5.002, 22.664], [-0.51, 2.538, 22.668], [-5.736, 0.062, 22.661], [-4.411, 3.764, 22.662], [-3.099, 1.29, 22.651], [-8.403, 5.017, 22.656], [-7.07, 2.539, 22.669], [-11.676, 1.93, 24.709], [-10.371, 5.65, 24.694], [-9.063, 3.169, 24.666], [-1.152, 0.676, 24.708], [-12.968, 4.396, 24.715], [-5.071, 1.916, 24.638], [-3.759, 5.622, 24.666], [-2.456, 3.136, 24.691], [-7.748, 0.682, 24.641], [-6.413, 4.399, 24.636]]}, "structure_relaxed_in_r2scan": {"lattice_angstrom": [[0.0, 6.18, 0.0], [-13.11, 0.0, 0.0], [5.665, -2.508, 43.101]], "species": ["Ti", "Ti", "Ti", "Ti", "Ti", "Ti", "Ti", "Ti", "Ti", "Ti", "Al", "Al", "Al", "Al", "Al", "Al", "Al", "Al", "Al", "Al", "Al", "Al", "Sb", "Sb", "Al", "Sb", "Sb", "Al", "Sb", "Sb", "Al", "Al", "Sb", "Al", "Al", "Sb", "Sb", "Al", "Al", "Al", "Al", "Sb", "Sb", "Sb", "Al", "Al", "Al", "Sb", "Sb", "Sb", "Al", "Al", "Al", "Sb", "Sb", "Sb", "Al", "Al", "Al", "Sb", "Sb", "Sb", "Al", "Al", "Al", "Sb", "Sb", "Sb", "Al", "Al", "Al", "Sb", "Sb", "Sb", "Sb", "Al", "Al", "Sb", "Sb", "Al", "Al", "Sb", "Al", "Sb", "Al", "Sb", "Al", "Sb", "Al", "Sb", "Al", "Sb", "Sb", "Al", "Sb", "Sb", "Al", "Al", "Al", "Al", "Al", "Al", "Al", "Al", "Al", "Al", "Al", "Al", "Ti", "Ti", "Ti", "Ti", "Ti", "Ti", "Ti", "Ti", "Ti", "Ti", "Al", "Al", "Al", "Al", "Al", "Al", "Al", "Al", "Al", "Al", "Ti", "Ti", "Ti", "Ti", "Ti", "Ti", "Ti", "Ti", "Ti", "Ti", "Al", "Al", "Al", "Al", "Al", "Al", "Al", "Al", "Al", "Al"], "cartesian_positions_angstrom": [[-12.704, 5.05, -16.619], [-11.44, 2.572, -16.541], [-10.124, 0.103, -16.507], [-0.929, 1.336, -16.484], [-7.492, 1.302, -16.409], [-3.544, 0.139, -16.419], [-2.221, 3.863, -16.414], [-8.812, 3.748, -16.417], [-6.204, 5.019, -16.366], [-4.847, 2.608, -16.333], [-10.787, 4.424, -14.659], [-0.24, 3.238, -14.644], [-12.088, 0.706, -14.613], [-5.516, 0.703, -14.507], [-9.55, 1.927, -14.508], [-2.836, 2.034, -14.467], [-8.229, 5.567, -14.47], [-1.461, 5.652, -14.505], [-6.852, 3.141, -14.384], [-4.192, 4.502, -14.36], [-0.147, 6.083, -12.169], [-4.317, 5.996, -12.098], [-10.867, 1.483, -12.053], [-6.56, 1.668, -11.991], [-8.66, 6.114, -12.003], [-2.268, 1.552, -11.884], [-13.112, 4.645, -9.898], [-10.939, 3.09, -9.875], [-8.708, 4.569, -9.832], [-4.41, 4.696, -9.762], [-2.237, 3.166, -9.784], [-6.494, 3.088, -9.734], [-10.928, 1.548, -7.672], [-13.101, 6.173, -7.675], [-8.76, 6.149, -7.664], [-2.164, 1.564, -7.642], [-6.574, 1.511, -7.605], [-4.358, 0.046, -7.6], [-10.925, 3.09, -5.463], [-6.555, 3.09, -5.463], [-2.185, 3.09, -5.463], [-13.11, 4.635, -5.463], [-8.74, 4.635, -5.463], [-4.37, 4.635, -5.463], [-8.74, 0.0, -3.278], [-4.37, 0.0, -3.278], [-13.11, 0.0, -3.278], [-10.925, 1.545, -3.278], [-6.555, 1.545, -3.278], [-2.185, 1.545, -3.278], [-6.555, 3.09, -1.092], [-2.185, 3.09, -1.092], [-10.925, 3.09, -1.092], [-8.74, 4.635, -1.092], [-4.37, 4.635, -1.092], [0.0, 4.635, -1.092], [-4.37, 0.0, 1.092], [-13.11, 0.0, 1.092], [-8.74, 0.0, 1.092], [-6.555, 1.545, 1.092], [-2.185, 1.545, 1.092], [-10.925, 1.545, 1.092], [-2.185, 3.09, 3.278], [-10.925, 3.09, 3.278], [-6.555, 3.09, 3.278], [-4.37, 4.635, 3.278], [0.0, 4.635, 3.278], [-8.74, 4.635, 3.278], [-13.11, 0.0, 5.463], [-8.74, 0.0, 5.463], [-4.37, 0.0, 5.463], [-2.185, 1.545, 5.463], [-10.925, 1.545, 5.463], [-6.555, 1.545, 5.463], [-13.108, 4.625, 7.631], [-2.201, 3.101, 7.633], [-10.912, 3.098, 7.634], [-4.39, 4.633, 7.642], [-8.734, 4.648, 7.668], [-6.565, 3.075, 7.665], [-13.107, 0.042, 9.768], [-2.211, 1.512, 9.776], [-4.392, 6.143, 9.848], [-10.916, 1.567, 9.816], [-8.743, 6.181, 9.878], [-6.561, 1.539, 9.874], [-2.131, 3.077, 11.916], [-0.055, 4.696, 11.935], [-10.994, 3.164, 11.961], [-4.344, 4.564, 12.017], [-6.577, 3.09, 12.067], [-8.755, 4.637, 12.085], [-11.027, 1.547, 14.06], [-4.305, 6.105, 14.192], [-2.201, 1.652, 14.174], [-6.515, 1.476, 14.247], [-13.065, 5.98, 14.279], [-8.911, 6.081, 14.349], [-12.943, 4.47, 16.538], [-2.497, 3.108, 16.57], [-3.874, 5.534, 16.655], [-10.213, 5.616, 16.68], [-11.59, 2.001, 16.648], [-5.191, 1.892, 16.703], [-1.164, 0.67, 16.689], [-7.731, 0.667, 16.801], [-8.996, 3.197, 16.828], [-6.432, 4.386, 16.851], [-0.488, 2.574, 18.518], [-1.846, 4.986, 18.548], [-4.453, 3.715, 18.613], [-10.976, 3.828, 18.594], [-12.296, 0.105, 18.598], [-3.131, 1.268, 18.597], [-9.689, 1.299, 18.667], [-5.767, 0.064, 18.702], [-7.09, 2.536, 18.741], [-8.354, 5.014, 18.798], [-11.679, 1.944, 20.629], [-10.383, 5.635, 20.655], [-9.071, 3.152, 20.689], [-1.158, 0.687, 20.602], [-12.98, 4.399, 20.611], [-5.066, 1.918, 20.658], [-3.759, 5.607, 20.632], [-2.445, 3.147, 20.615], [-7.726, 0.689, 20.703], [-6.383, 4.387, 20.696], [-12.332, 0.075, 22.632], [-11.04, 3.786, 22.671], [-9.731, 1.313, 22.644], [-1.798, 5.004, 22.651], [-0.509, 2.536, 22.654], [-5.725, 0.063, 22.637], [-4.399, 3.766, 22.646], [-3.093, 1.29, 22.624], [-8.408, 5.015, 22.648], [-7.068, 2.536, 22.648], [-11.68, 1.925, 24.68], [-10.374, 5.653, 24.663], [-9.067, 3.164, 24.634], [-1.148, 0.674, 24.676], [-12.967, 4.4, 24.688], [-5.062, 1.913, 24.599], [-3.753, 5.627, 24.632], [-2.458, 3.135, 24.657], [-7.75, 0.677, 24.597], [-6.402, 4.4, 24.587]]}}, {"contact_face": "(110)", "contact_strains_percent": [3.6, 1.4], "area_angstrom2": 108.0, "formula": "Al89Sb52Ti36", "electron_barrier_eV": 0.98, "hole_barrier_eV": 0.6, "interface_energy_J_per_m2": 1.09, "rough_electron_barriers_at_the_semiconductors_upper_and_lower_faces_from_the_field_in_its_middle_eV": [1.06, 0.89], "k_mesh": [4, 2, 1], "largest_force_eV_per_angstrom": 0.085, "relaxation_settled": true, "thickest_mixed_layer_angstrom": 0.0, "contact_atoms": 74, "contact_atoms_over_3.6_angstrom_from_the_semiconductors": 39, "structure_from_the_learned_potential": {"lattice_angstrom": [[8.74, 0.0, 0.0], [0.0, 12.361, 0.0], [-0.077, 0.765, 39.32]], "species": ["Al", "Al", "Al", "Al", "Al", "Al", "Al", "Al", "Al", "Ti", "Ti", "Ti", "Ti", "Ti", "Ti", "Ti", "Ti", "Ti", "Al", "Al", "Al", "Al", "Al", "Al", "Sb", "Sb", "Al", "Sb", "Al", "Al", "Sb", "Al", "Al", "Sb", "Sb", "Al", "Sb", "Sb", "Al", "Sb", "Sb", "Al", "Sb", "Al", "Al", "Al", "Sb", "Al", "Al", "Sb", "Sb", "Al", "Al", "Sb", "Sb", "Al", "Al", "Al", "Al", "Sb", "Sb", "Sb", "Sb", "Al", "Al", "Al", "Al", "Sb", "Sb", "Sb", "Sb", "Al", "Al", "Al", "Al", "Sb", "Sb", "Sb", "Sb", "Al", "Al", "Al", "Al", "Sb", "Sb", "Sb", "Sb", "Al", "Al", "Al", "Al", "Sb", "Sb", "Sb", "Sb", "Al", "Al", "Al", "Al", "Sb", "Sb", "Sb", "Sb", "Al", "Sb", "Sb", "Sb", "Al", "Al", "Al", "Sb", "Al", "Al", "Sb", "Sb", "Al", "Sb", "Sb", "Al", "Sb", "Sb", "Al", "Al", "Sb", "Al", "Al", "Sb", "Al", "Al", "Al", "Al", "Al", "Ti", "Ti", "Ti", "Ti", "Ti", "Ti", "Ti", "Ti", "Ti", "Al", "Al", "Al", "Al", "Al", "Al", "Al", "Al", "Al", "Ti", "Ti", "Ti", "Ti", "Ti", "Ti", "Ti", "Ti", "Ti", "Al", "Al", "Al", "Al", "Al", "Al", "Al", "Al", "Al", "Ti", "Ti", "Ti", "Ti", "Ti", "Ti", "Ti", "Ti", "Ti"], "cartesian_positions_angstrom": [[7.759, 2.304, -18.018], [8.718, 11.893, -17.995], [5.854, 7.826, -18.011], [6.824, 5.054, -18.007], [4.89, 10.574, -17.977], [3.902, 0.935, -17.981], [1.952, 6.434, -17.972], [0.961, 9.168, -17.94], [2.929, 3.678, -17.938], [4.387, 5.776, -16.668], [1.432, 1.588, -16.65], [3.447, 8.576, -16.609], [0.509, 4.373, -16.593], [2.418, 11.229, -16.567], [5.375, 2.958, -16.554], [6.327, 0.262, -16.49], [8.236, 7.131, -16.457], [7.279, 9.827, -16.413], [7.875, 2.328, -15.391], [6.668, 5.036, -15.374], [5.687, 7.72, -15.351], [3.689, 0.939, -15.314], [2.195, 6.621, -15.296], [1.244, 9.167, -15.188], [0.06, 11.87, -14.905], [4.769, 10.69, -14.815], [1.942, 2.905, -14.407], [4.119, 4.581, -14.134], [5.624, 2.214, -14.038], [7.867, 8.24, -14.026], [0.16, 5.318, -13.983], [4.424, 12.225, -12.304], [0.095, 12.34, -12.17], [2.146, 7.956, -12.175], [2.24, 1.537, -12.067], [4.245, 6.233, -11.983], [6.485, 7.729, -11.848], [6.62, 1.403, -11.804], [0.06, 6.411, -11.544], [0.03, 10.805, -9.944], [4.327, 10.879, -9.926], [2.218, 9.273, -9.857], [4.342, 4.658, -9.816], [2.241, 3.006, -9.82], [6.518, 9.39, -9.781], [6.511, 3.105, -9.756], [0.038, 4.523, -9.716], [8.745, 12.326, -7.694], [4.37, 12.343, -7.668], [2.185, 7.736, -7.666], [6.558, 7.744, -7.663], [4.367, 6.2, -7.623], [8.744, 6.189, -7.615], [2.19, 1.51, -7.627], [6.559, 1.517, -7.623], [2.185, 3.09, -5.463], [2.185, 9.27, -5.463], [6.555, 3.09, -5.463], [6.555, 9.27, -5.463], [0.0, 10.816, -5.463], [0.0, 4.635, -5.463], [4.37, 10.816, -5.463], [4.37, 4.635, -5.463], [4.37, 6.18, -3.278], [4.37, 0.0, -3.278], [0.0, 6.18, -3.278], [0.0, 0.0, -3.278], [2.185, 1.545, -3.278], [2.185, 7.725, -3.278], [6.555, 1.545, -3.278], [6.555, 7.725, -3.278], [6.555, 9.27, -1.092], [6.555, 3.09, -1.092], [2.185, 9.27, -1.092], [2.185, 3.09, -1.092], [4.37, 4.635, -1.092], [4.37, 10.816, -1.092], [0.0, 4.635, -1.092], [0.0, 10.816, -1.092], [0.0, 0.0, 1.092], [0.0, 6.18, 1.092], [4.37, 0.0, 1.092], [4.37, 6.18, 1.092], [6.555, 7.725, 1.092], [6.555, 1.545, 1.092], [2.185, 7.725, 1.092], [2.185, 1.545, 1.092], [2.185, 3.09, 3.278], [2.185, 9.27, 3.278], [6.555, 3.09, 3.278], [6.555, 9.27, 3.278], [0.0, 10.816, 3.278], [0.0, 4.635, 3.278], [4.37, 10.816, 3.278], [4.37, 4.635, 3.278], [4.37, 6.18, 5.463], [4.37, 0.0, 5.463], [0.0, 6.18, 5.463], [0.0, 0.0, 5.463], [2.185, 1.545, 5.463], [2.185, 7.725, 5.463], [6.555, 1.545, 5.463], [6.555, 7.725, 5.463], [6.522, 3.113, 7.583], [4.352, 4.634, 7.601], [8.708, 4.624, 7.611], [4.352, 10.729, 7.625], [2.178, 3.095, 7.627], [6.583, 9.303, 7.655], [2.132, 9.25, 7.716], [0.004, 10.864, 7.772], [4.343, 6.448, 9.53], [8.61, 6.461, 9.543], [6.609, 1.415, 9.603], [2.414, 1.326, 9.61], [4.554, 12.103, 9.906], [6.46, 7.993, 9.979], [2.118, 7.795, 10.001], [0.104, 0.012, 10.116], [0.332, 4.746, 11.533], [4.767, 4.954, 11.716], [1.406, 2.213, 11.826], [5.798, 2.433, 11.844], [4.76, 11.277, 12.619], [8.574, 0.294, 12.889], [5.834, 8.462, 12.922], [0.893, 9.937, 12.95], [1.907, 7.199, 12.968], [6.88, 5.917, 13.122], [2.644, 4.348, 13.175], [3.692, 1.641, 13.176], [7.88, 3.018, 13.248], [6.214, 1.022, 14.298], [4.291, 6.463, 14.288], [3.401, 9.222, 14.299], [7.153, 10.631, 14.303], [5.306, 3.719, 14.374], [2.396, 11.93, 14.388], [8.18, 7.923, 14.385], [0.417, 5.211, 14.409], [1.438, 2.256, 14.496], [8.65, 0.291, 15.743], [5.762, 8.558, 15.745], [1.89, 7.204, 15.763], [6.727, 5.812, 15.783], [2.851, 4.438, 15.809], [4.792, 11.3, 15.797], [3.831, 1.671, 15.824], [0.905, 9.931, 15.802], [7.721, 3.078, 15.841], [8.194, 7.879, 17.17], [4.305, 6.516, 17.146], [0.433, 5.136, 17.202], [7.223, 10.618, 17.145], [3.333, 9.257, 17.146], [6.254, 0.997, 17.152], [2.349, 11.979, 17.179], [5.28, 3.756, 17.186], [1.396, 2.364, 17.225], [6.738, 5.824, 18.555], [2.857, 4.446, 18.577], [7.691, 3.063, 18.569], [5.769, 8.581, 18.545], [1.878, 7.205, 18.552], [4.799, 11.314, 18.564], [0.89, 9.935, 18.58], [3.835, 1.682, 18.574], [8.653, 0.3, 18.559], [8.202, 7.874, 19.972], [4.313, 6.52, 19.902], [0.436, 5.118, 19.946], [7.216, 10.629, 19.988], [3.327, 9.265, 19.936], [6.242, 1.005, 19.964], [2.354, 11.994, 19.963], [5.271, 3.77, 19.954], [1.389, 2.366, 19.93]]}, "structure_relaxed_in_r2scan": {"lattice_angstrom": [[8.74, 0.0, 0.0], [0.0, 12.361, 0.0], [-0.056, 0.756, 39.286]], "species": ["Al", "Al", "Al", "Al", "Al", "Al", "Al", "Al", "Al", "Ti", "Ti", "Ti", "Ti", "Ti", "Ti", "Ti", "Ti", "Ti", "Al", "Al", "Al", "Al", "Al", "Al", "Sb", "Sb", "Al", "Sb", "Al", "Al", "Sb", "Al", "Al", "Sb", "Sb", "Al", "Sb", "Sb", "Al", "Sb", "Sb", "Al", "Sb", "Al", "Al", "Al", "Sb", "Al", "Al", "Sb", "Sb", "Al", "Al", "Sb", "Sb", "Al", "Al", "Al", "Al", "Sb", "Sb", "Sb", "Sb", "Al", "Al", "Al", "Al", "Sb", "Sb", "Sb", "Sb", "Al", "Al", "Al", "Al", "Sb", "Sb", "Sb", "Sb", "Al", "Al", "Al", "Al", "Sb", "Sb", "Sb", "Sb", "Al", "Al", "Al", "Al", "Sb", "Sb", "Sb", "Sb", "Al", "Al", "Al", "Al", "Sb", "Sb", "Sb", "Sb", "Al", "Sb", "Sb", "Sb", "Al", "Al", "Al", "Sb", "Al", "Al", "Sb", "Sb", "Al", "Sb", "Sb", "Al", "Sb", "Sb", "Al", "Al", "Sb", "Al", "Al", "Sb", "Al", "Al", "Al", "Al", "Al", "Ti", "Ti", "Ti", "Ti", "Ti", "Ti", "Ti", "Ti", "Ti", "Al", "Al", "Al", "Al", "Al", "Al", "Al", "Al", "Al", "Ti", "Ti", "Ti", "Ti", "Ti", "Ti", "Ti", "Ti", "Ti", "Al", "Al", "Al", "Al", "Al", "Al", "Al", "Al", "Al", "Ti", "Ti", "Ti", "Ti", "Ti", "Ti", "Ti", "Ti", "Ti"], "cartesian_positions_angstrom": [[7.756, 2.3, -18.023], [8.713, 11.885, -18.014], [5.829, 7.842, -18.024], [6.806, 5.047, -18.012], [4.871, 10.573, -17.989], [3.889, 0.93, -17.985], [1.925, 6.426, -17.98], [0.934, 9.176, -17.941], [2.91, 3.672, -17.93], [4.377, 5.796, -16.692], [1.42, 1.555, -16.674], [3.434, 8.594, -16.633], [0.498, 4.348, -16.62], [2.401, 11.225, -16.575], [5.381, 2.965, -16.574], [6.325, 0.275, -16.507], [8.196, 7.117, -16.485], [7.23, 9.835, -16.456], [7.886, 2.328, -15.396], [6.673, 5.025, -15.382], [5.661, 7.721, -15.372], [3.713, 0.929, -15.336], [2.203, 6.63, -15.323], [1.201, 9.158, -15.216], [0.037, 11.857, -14.936], [4.748, 10.695, -14.828], [1.98, 2.91, -14.47], [4.176, 4.57, -14.146], [5.659, 2.174, -14.073], [7.783, 8.37, -14.071], [0.201, 5.391, -14.043], [4.393, 12.177, -12.29], [0.087, 12.333, -12.188], [2.234, 7.956, -12.153], [2.236, 1.542, -12.088], [4.301, 6.211, -11.964], [6.548, 7.719, -11.828], [6.577, 1.362, -11.795], [0.129, 6.423, -11.575], [0.052, 10.813, -9.934], [4.338, 10.859, -9.892], [2.229, 9.253, -9.829], [4.353, 4.639, -9.806], [2.238, 3.004, -9.83], [6.544, 9.386, -9.766], [6.525, 3.1, -9.767], [0.045, 4.534, -9.749], [8.757, 12.332, -7.695], [4.38, 12.352, -7.665], [2.183, 7.724, -7.642], [6.562, 7.738, -7.65], [4.37, 6.196, -7.628], [8.746, 6.174, -7.627], [2.199, 1.516, -7.627], [6.57, 1.524, -7.622], [2.185, 3.09, -5.463], [2.185, 9.27, -5.463], [6.555, 3.09, -5.463], [6.555, 9.27, -5.463], [0.0, 10.816, -5.463], [0.0, 4.635, -5.463], [4.37, 10.816, -5.463], [4.37, 4.635, -5.463], [4.37, 6.18, -3.278], [4.37, 0.0, -3.278], [0.0, 6.18, -3.278], [0.0, 0.0, -3.278], [2.185, 1.545, -3.278], [2.185, 7.725, -3.278], [6.555, 1.545, -3.278], [6.555, 7.725, -3.278], [6.555, 9.27, -1.092], [6.555, 3.09, -1.092], [2.185, 9.27, -1.092], [2.185, 3.09, -1.092], [4.37, 4.635, -1.092], [4.37, 10.816, -1.092], [0.0, 4.635, -1.092], [0.0, 10.816, -1.092], [0.0, 0.0, 1.092], [0.0, 6.18, 1.092], [4.37, 0.0, 1.092], [4.37, 6.18, 1.092], [6.555, 7.725, 1.092], [6.555, 1.545, 1.092], [2.185, 7.725, 1.092], [2.185, 1.545, 1.092], [2.185, 3.09, 3.278], [2.185, 9.27, 3.278], [6.555, 3.09, 3.278], [6.555, 9.27, 3.278], [0.0, 10.816, 3.278], [0.0, 4.635, 3.278], [4.37, 10.816, 3.278], [4.37, 4.635, 3.278], [4.37, 6.18, 5.463], [4.37, 0.0, 5.463], [0.0, 6.18, 5.463], [0.0, 0.0, 5.463], [2.185, 1.545, 5.463], [2.185, 7.725, 5.463], [6.555, 1.545, 5.463], [6.555, 7.725, 5.463], [6.514, 3.138, 7.571], [4.346, 4.656, 7.607], [8.704, 4.644, 7.623], [4.353, 10.73, 7.613], [2.178, 3.118, 7.617], [6.584, 9.303, 7.654], [2.131, 9.25, 7.719], [0.003, 10.876, 7.782], [4.349, 6.46, 9.542], [8.595, 6.47, 9.573], [6.582, 1.435, 9.586], [2.42, 1.347, 9.59], [4.549, 12.088, 9.902], [6.453, 8.021, 9.992], [2.115, 7.805, 10.028], [0.093, 0.068, 10.109], [0.35, 4.703, 11.522], [4.809, 4.956, 11.741], [1.428, 2.174, 11.856], [5.848, 2.398, 11.888], [4.76, 11.281, 12.646], [8.583, 0.289, 12.896], [5.804, 8.462, 12.939], [0.88, 9.917, 13.007], [1.919, 7.21, 12.986], [6.882, 5.912, 13.129], [2.648, 4.353, 13.154], [3.719, 1.64, 13.182], [7.911, 3.006, 13.264], [6.235, 0.998, 14.315], [4.266, 6.48, 14.319], [3.406, 9.23, 14.34], [7.128, 10.622, 14.311], [5.303, 3.698, 14.373], [2.436, 11.932, 14.365], [8.135, 7.913, 14.399], [0.429, 5.21, 14.419], [1.466, 2.262, 14.505], [8.666, 0.286, 15.725], [5.751, 8.562, 15.748], [1.88, 7.203, 15.772], [6.72, 5.8, 15.784], [2.855, 4.435, 15.805], [4.798, 11.291, 15.805], [3.853, 1.659, 15.825], [0.905, 9.931, 15.811], [7.725, 3.067, 15.84], [8.191, 7.876, 17.166], [4.302, 6.507, 17.154], [0.434, 5.127, 17.191], [7.234, 10.627, 17.149], [3.318, 9.243, 17.166], [6.254, 0.992, 17.161], [2.356, 11.98, 17.166], [5.288, 3.747, 17.176], [1.408, 2.364, 17.219], [6.739, 5.816, 18.532], [2.862, 4.442, 18.564], [7.695, 3.056, 18.552], [5.768, 8.583, 18.52], [1.876, 7.193, 18.536], [4.803, 11.303, 18.544], [0.892, 9.934, 18.566], [3.841, 1.677, 18.555], [8.665, 0.298, 18.532], [8.197, 7.873, 19.932], [4.315, 6.515, 19.866], [0.426, 5.116, 19.909], [7.219, 10.626, 19.931], [3.315, 9.257, 19.89], [6.25, 0.994, 19.938], [2.364, 11.988, 19.919], [5.28, 3.761, 19.928], [1.402, 2.365, 19.886]]}}, {"contact_face": "(110)", "contact_strains_percent": [3.6, 1.4], "area_angstrom2": 108.0, "formula": "Al87Sb52Ti36", "electron_barrier_eV": 1.04, "hole_barrier_eV": 0.53, "interface_energy_J_per_m2": 1.09, "k_mesh": [4, 2, 1], "largest_force_eV_per_angstrom": 0.091, "relaxation_settled": true, "thickest_mixed_layer_angstrom": 0.0, "contact_atoms": 74, "contact_atoms_over_3.6_angstrom_from_the_semiconductors": 38, "structure_from_the_learned_potential": {"lattice_angstrom": [[8.74, 0.0, 0.0], [0.0, 12.361, 0.0], [3.99, -3.962, 38.907]], "species": ["Al", "Al", "Al", "Al", "Al", "Al", "Al", "Al", "Al", "Ti", "Ti", "Ti", "Ti", "Ti", "Ti", "Ti", "Ti", "Ti", "Al", "Al", "Al", "Al", "Al", "Al", "Al", "Sb", "Sb", "Al", "Sb", "Sb", "Sb", "Sb", "Al", "Al", "Sb", "Sb", "Al", "Al", "Al", "Sb", "Sb", "Al", "Al", "Al", "Sb", "Sb", "Sb", "Sb", "Al", "Al", "Sb", "Sb", "Al", "Al", "Al", "Al", "Al", "Al", "Sb", "Sb", "Sb", "Sb", "Al", "Al", "Al", "Al", "Sb", "Sb", "Sb", "Sb", "Al", "Al", "Al", "Al", "Sb", "Sb", "Sb", "Sb", "Al", "Al", "Al", "Al", "Sb", "Sb", "Sb", "Sb", "Al", "Al", "Al", "Al", "Sb", "Sb", "Sb", "Sb", "Al", "Al", "Al", "Al", "Sb", "Sb", "Sb", "Sb", "Sb", "Al", "Sb", "Sb", "Al", "Al", "Sb", "Al", "Al", "Al", "Sb", "Sb", "Sb", "Al", "Al", "Sb", "Al", "Sb", "Sb", "Al", "Sb", "Al", "Al", "Sb", "Al", "Al", "Al", "Al", "Ti", "Ti", "Ti", "Ti", "Ti", "Ti", "Ti", "Ti", "Ti", "Al", "Al", "Al", "Al", "Al", "Al", "Al", "Al", "Al", "Ti", "Ti", "Ti", "Ti", "Ti", "Ti", "Ti", "Ti", "Ti", "Al", "Al", "Al", "Al", "Al", "Al", "Al", "Al", "Al", "Ti", "Ti", "Ti", "Ti", "Ti", "Ti", "Ti", "Ti", "Ti"], "cartesian_positions_angstrom": [[5.102, 4.871, -17.832], [8.042, 4.87, -17.829], [2.19, 0.76, -17.818], [2.199, 4.874, -17.815], [2.199, 8.99, -17.79], [7.998, 9.008, -17.753], [5.127, 9.009, -17.744], [8.015, 0.77, -17.735], [5.116, 0.771, -17.722], [0.728, 6.961, -16.454], [3.669, 6.95, -16.439], [6.569, 6.844, -16.413], [0.722, 11.02, -16.399], [3.64, 11.033, -16.383], [3.622, 2.829, -16.354], [0.773, 2.837, -16.32], [6.577, 2.983, -16.272], [6.55, 11.067, -16.184], [2.121, 0.639, -15.181], [2.182, 5.092, -15.156], [7.974, 0.982, -15.055], [5.102, 1.016, -15.016], [7.941, 8.677, -14.99], [5.191, 8.683, -14.98], [2.193, 8.833, -14.93], [8.219, 4.988, -14.67], [4.917, 4.993, -14.659], [2.624, 2.84, -13.94], [8.536, 10.991, -13.849], [4.531, 10.999, -13.837], [2.188, 7.742, -12.296], [6.56, 7.881, -12.253], [8.673, 6.208, -12.192], [4.438, 6.214, -12.171], [6.546, 1.771, -12.135], [2.206, 1.449, -11.765], [8.584, 0.136, -11.67], [4.538, 0.11, -11.624], [2.188, 9.174, -9.959], [8.73, 4.714, -9.921], [4.378, 4.71, -9.912], [6.571, 9.183, -9.882], [6.554, 3.164, -9.859], [2.18, 3.201, -9.759], [0.008, 10.735, -9.715], [4.386, 10.703, -9.688], [6.556, 1.572, -7.684], [2.186, 7.728, -7.68], [0.01, 6.177, -7.662], [4.367, 6.185, -7.66], [6.565, 7.7, -7.65], [2.185, 1.565, -7.642], [8.736, 12.375, -7.612], [4.373, 12.375, -7.611], [2.185, 3.09, -5.463], [2.185, 9.27, -5.463], [6.555, 3.09, -5.463], [6.555, 9.27, -5.463], [0.0, 10.816, -5.463], [0.0, 4.635, -5.463], [4.37, 10.816, -5.463], [4.37, 4.635, -5.463], [4.37, 6.18, -3.278], [4.37, 0.0, -3.278], [0.0, 6.18, -3.278], [0.0, 0.0, -3.278], [2.185, 1.545, -3.278], [2.185, 7.725, -3.278], [6.555, 1.545, -3.278], [6.555, 7.725, -3.278], [6.555, 9.27, -1.092], [6.555, 3.09, -1.092], [2.185, 9.27, -1.092], [2.185, 3.09, -1.092], [4.37, 4.635, -1.092], [4.37, 10.816, -1.092], [0.0, 4.635, -1.092], [0.0, 10.816, -1.092], [0.0, 0.0, 1.092], [0.0, 6.18, 1.092], [4.37, 0.0, 1.092], [4.37, 6.18, 1.092], [6.555, 7.725, 1.092], [6.555, 1.545, 1.092], [2.185, 7.725, 1.092], [2.185, 1.545, 1.092], [2.185, 3.09, 3.278], [2.185, 9.27, 3.278], [6.555, 3.09, 3.278], [6.555, 9.27, 3.278], [0.0, 10.816, 3.278], [0.0, 4.635, 3.278], [4.37, 10.816, 3.278], [4.37, 4.635, 3.278], [4.37, 6.18, 5.463], [4.37, 0.0, 5.463], [0.0, 6.18, 5.463], [0.0, 0.0, 5.463], [2.185, 1.545, 5.463], [2.185, 7.725, 5.463], [6.555, 1.545, 5.463], [6.555, 7.725, 5.463], [4.406, 10.655, 7.492], [2.165, 3.216, 7.551], [0.022, 10.78, 7.611], [4.381, 4.677, 7.66], [6.535, 3.123, 7.651], [2.199, 9.189, 7.706], [8.698, 4.71, 7.742], [6.599, 9.139, 7.762], [4.298, 0.033, 9.428], [8.72, 0.278, 9.539], [2.274, 1.724, 9.742], [6.391, 1.614, 9.896], [2.267, 7.697, 9.94], [0.007, 6.247, 10.01], [4.323, 5.898, 10.073], [6.453, 7.708, 10.082], [4.087, 3.142, 11.411], [8.647, 11.064, 11.64], [3.9, 10.966, 11.653], [3.16, 8.485, 12.47], [0.492, 5.108, 12.5], [6.162, 8.989, 12.684], [3.282, 5.249, 12.752], [6.114, 5.058, 12.781], [6.197, 1.08, 12.781], [0.412, 8.824, 12.874], [3.198, 1.006, 12.876], [0.37, 1.07, 12.891], [1.834, 11.167, 14.005], [1.815, 3.07, 14.105], [4.663, 2.969, 14.132], [7.68, 3.024, 14.145], [7.631, 11.231, 14.144], [4.778, 11.267, 14.157], [7.637, 7.061, 14.212], [4.73, 7.082, 14.24], [1.803, 7.046, 14.281], [3.28, 9.164, 15.513], [6.19, 9.16, 15.536], [0.351, 9.176, 15.559], [0.375, 0.902, 15.544], [3.26, 0.906, 15.545], [6.202, 0.943, 15.554], [3.275, 5.033, 15.587], [6.184, 5.018, 15.625], [0.356, 5.033, 15.642], [4.732, 7.102, 16.972], [4.728, 2.98, 16.956], [4.743, 11.213, 16.955], [1.819, 7.112, 17.014], [1.819, 2.977, 16.94], [1.828, 11.203, 16.917], [7.645, 7.105, 16.966], [7.649, 2.977, 16.957], [7.631, 11.212, 16.958], [6.193, 5.03, 18.355], [6.188, 0.915, 18.33], [6.187, 9.164, 18.334], [3.263, 5.039, 18.361], [3.263, 0.903, 18.325], [3.268, 9.171, 18.354], [0.37, 5.04, 18.375], [0.376, 0.903, 18.322], [0.368, 9.169, 18.364], [4.737, 7.095, 19.714], [4.728, 2.972, 19.709], [4.728, 11.222, 19.733], [1.817, 7.114, 19.804], [1.82, 2.974, 19.736], [1.816, 11.217, 19.762], [7.638, 7.098, 19.724], [7.653, 2.97, 19.72], [7.649, 11.221, 19.725]]}, "structure_relaxed_in_r2scan": {"lattice_angstrom": [[8.74, 0.0, 0.0], [0.0, 12.361, 0.0], [3.98, -3.964, 38.87]], "species": ["Al", "Al", "Al", "Al", "Al", "Al", "Al", "Al", "Al", "Ti", "Ti", "Ti", "Ti", "Ti", "Ti", "Ti", "Ti", "Ti", "Al", "Al", "Al", "Al", "Al", "Al", "Al", "Sb", "Sb", "Al", "Sb", "Sb", "Sb", "Sb", "Al", "Al", "Sb", "Sb", "Al", "Al", "Al", "Sb", "Sb", "Al", "Al", "Al", "Sb", "Sb", "Sb", "Sb", "Al", "Al", "Sb", "Sb", "Al", "Al", "Al", "Al", "Al", "Al", "Sb", "Sb", "Sb", "Sb", "Al", "Al", "Al", "Al", "Sb", "Sb", "Sb", "Sb", "Al", "Al", "Al", "Al", "Sb", "Sb", "Sb", "Sb", "Al", "Al", "Al", "Al", "Sb", "Sb", "Sb", "Sb", "Al", "Al", "Al", "Al", "Sb", "Sb", "Sb", "Sb", "Al", "Al", "Al", "Al", "Sb", "Sb", "Sb", "Sb", "Sb", "Al", "Sb", "Sb", "Al", "Al", "Sb", "Al", "Al", "Al", "Sb", "Sb", "Sb", "Al", "Al", "Sb", "Al", "Sb", "Sb", "Al", "Sb", "Al", "Al", "Sb", "Al", "Al", "Al", "Al", "Ti", "Ti", "Ti", "Ti", "Ti", "Ti", "Ti", "Ti", "Ti", "Al", "Al", "Al", "Al", "Al", "Al", "Al", "Al", "Al", "Ti", "Ti", "Ti", "Ti", "Ti", "Ti", "Ti", "Ti", "Ti", "Al", "Al", "Al", "Al", "Al", "Al", "Al", "Al", "Al", "Ti", "Ti", "Ti", "Ti", "Ti", "Ti", "Ti", "Ti", "Ti"], "cartesian_positions_angstrom": [[5.117, 4.868, -17.845], [8.035, 4.865, -17.847], [2.208, 0.754, -17.836], [2.205, 4.866, -17.845], [2.208, 8.988, -17.774], [7.998, 8.997, -17.761], [5.14, 8.996, -17.75], [8.029, 0.774, -17.736], [5.119, 0.773, -17.732], [0.721, 6.953, -16.47], [3.685, 6.941, -16.453], [6.572, 6.838, -16.416], [0.726, 11.006, -16.417], [3.673, 11.018, -16.408], [3.636, 2.815, -16.379], [0.784, 2.811, -16.354], [6.579, 3.004, -16.237], [6.571, 11.047, -16.2], [2.182, 0.616, -15.249], [2.189, 5.082, -15.205], [8.034, 0.972, -15.074], [5.1, 0.992, -15.06], [7.971, 8.678, -15.031], [5.179, 8.673, -15.003], [2.197, 8.759, -14.952], [8.248, 4.97, -14.673], [4.88, 4.976, -14.658], [2.338, 2.808, -13.998], [8.495, 10.969, -13.857], [4.618, 10.986, -13.855], [2.178, 7.74, -12.294], [6.54, 7.869, -12.237], [8.654, 6.2, -12.17], [4.434, 6.194, -12.153], [6.555, 1.821, -12.133], [2.207, 1.478, -11.755], [8.582, 0.166, -11.681], [4.553, 0.149, -11.65], [2.183, 9.188, -9.968], [8.734, 4.71, -9.903], [4.377, 4.709, -9.891], [6.562, 9.192, -9.881], [6.557, 3.159, -9.83], [2.187, 3.2, -9.73], [-0.005, 10.748, -9.738], [4.381, 10.729, -9.72], [6.555, 1.566, -7.665], [2.185, 7.744, -7.681], [0.011, 6.188, -7.66], [4.365, 6.195, -7.656], [6.561, 7.712, -7.648], [2.183, 1.553, -7.627], [8.734, 12.366, -7.619], [4.375, 12.367, -7.616], [2.185, 3.09, -5.463], [2.185, 9.27, -5.463], [6.555, 3.09, -5.463], [6.555, 9.27, -5.463], [0.0, 10.816, -5.463], [0.0, 4.635, -5.463], [4.37, 10.816, -5.463], [4.37, 4.635, -5.463], [4.37, 6.18, -3.278], [4.37, 0.0, -3.278], [0.0, 6.18, -3.278], [0.0, 0.0, -3.278], [2.185, 1.545, -3.278], [2.185, 7.725, -3.278], [6.555, 1.545, -3.278], [6.555, 7.725, -3.278], [6.555, 9.27, -1.092], [6.555, 3.09, -1.092], [2.185, 9.27, -1.092], [2.185, 3.09, -1.092], [4.37, 4.635, -1.092], [4.37, 10.816, -1.092], [0.0, 4.635, -1.092], [0.0, 10.816, -1.092], [0.0, 0.0, 1.092], [0.0, 6.18, 1.092], [4.37, 0.0, 1.092], [4.37, 6.18, 1.092], [6.555, 7.725, 1.092], [6.555, 1.545, 1.092], [2.185, 7.725, 1.092], [2.185, 1.545, 1.092], [2.185, 3.09, 3.278], [2.185, 9.27, 3.278], [6.555, 3.09, 3.278], [6.555, 9.27, 3.278], [0.0, 10.816, 3.278], [0.0, 4.635, 3.278], [4.37, 10.816, 3.278], [4.37, 4.635, 3.278], [4.37, 6.18, 5.463], [4.37, 0.0, 5.463], [0.0, 6.18, 5.463], [0.0, 0.0, 5.463], [2.185, 1.545, 5.463], [2.185, 7.725, 5.463], [6.555, 1.545, 5.463], [6.555, 7.725, 5.463], [4.407, 10.66, 7.496], [2.191, 3.238, 7.536], [0.015, 10.782, 7.61], [4.393, 4.711, 7.676], [6.538, 3.132, 7.655], [2.192, 9.196, 7.702], [8.712, 4.724, 7.748], [6.594, 9.135, 7.775], [4.315, 0.066, 9.398], [8.751, 0.288, 9.521], [2.298, 1.757, 9.724], [6.422, 1.628, 9.929], [2.286, 7.735, 9.97], [0.024, 6.26, 10.029], [4.296, 5.878, 10.131], [6.45, 7.709, 10.118], [4.055, 3.155, 11.441], [8.728, 11.064, 11.627], [3.851, 11.028, 11.648], [3.186, 8.573, 12.547], [0.484, 5.082, 12.543], [6.158, 8.971, 12.716], [3.28, 5.226, 12.81], [6.099, 5.019, 12.795], [6.196, 1.063, 12.801], [0.384, 8.843, 12.902], [3.207, 1.018, 12.919], [0.378, 1.045, 12.935], [1.821, 11.14, 14.022], [1.821, 3.055, 14.108], [4.668, 2.958, 14.147], [7.68, 3.004, 14.146], [7.63, 11.209, 14.137], [4.754, 11.229, 14.157], [7.622, 7.045, 14.188], [4.734, 7.072, 14.227], [1.803, 7.047, 14.265], [3.27, 9.143, 15.515], [6.187, 9.15, 15.514], [0.354, 9.152, 15.567], [0.371, 0.894, 15.549], [3.254, 0.893, 15.549], [6.19, 0.922, 15.532], [3.259, 5.031, 15.594], [6.182, 5.009, 15.632], [0.363, 5.028, 15.646], [4.733, 7.097, 16.968], [4.721, 2.971, 16.957], [4.731, 11.188, 16.937], [1.812, 7.104, 17.001], [1.813, 2.979, 16.941], [1.817, 11.179, 16.926], [7.637, 7.091, 16.953], [7.643, 2.979, 16.948], [7.628, 11.194, 16.933], [6.183, 5.027, 18.345], [6.185, 0.898, 18.292], [6.188, 9.155, 18.309], [3.259, 5.036, 18.341], [3.254, 0.891, 18.303], [3.261, 9.158, 18.336], [0.369, 5.036, 18.358], [0.372, 0.894, 18.303], [0.363, 9.156, 18.347], [4.729, 7.083, 19.686], [4.717, 2.953, 19.667], [4.722, 11.219, 19.687], [1.816, 7.11, 19.776], [1.814, 2.97, 19.694], [1.814, 11.204, 19.743], [7.637, 7.079, 19.688], [7.648, 2.958, 19.666], [7.652, 11.22, 19.688]]}}], "notes_on_the_results": {"notes": ["the search could add or remove atoms at the chemical potentials given, as if from a reservoir, and the interface energy includes what that gained; had the two crystals been their only source, with pure elements left over, the same cells would give 1.14 J/m², or less if those elements reacted in turn"]}, "run_times": ["structure search with the learned potential PET-MAD, 6 runs (91 to 196 atoms): 510 to 1,641 s each on 16 vCPUs (AMD EPYC, Intel Xeon).", "r²SCAN relaxation in our DFT code, 4 runs (91 to 177 atoms): 61 to 218 s each on 16 vCPUs (AMD EPYC).", "r²SCAN single point in our DFT code (91 atoms): 191 s on 16 vCPUs (AMD EPYC).", "r²SCAN single point in our DFT code, 3 runs (148 to 177 atoms): 141 to 218 s each on 16 vCPUs (AMD EPYC)."]}